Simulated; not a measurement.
{"material": "amorphous SiO₂/largely crystalline HfO₂ with an oxide layer of 75% Rb and 25% Nb", "family": "dipole layers between amorphous silica and largely crystalline hafnia", "design": {"dopant": "Nb", "codopant": "Rb", "share": 75}, "added_cations_1e14_per_cm2": {"Nb": 1.81, "Rb": 5.44}, "method": "Learned potentials made this structure. NEP89 quenched the two films, and PET-MAD relaxed them, and then, with every mass set to 25 u, melted the middle of the stack at 5000 K, held it at 3200 K for 4.5 ps, cooled it to 1400 K in 9 ps and then to 100 K, and relaxed it. r²SCAN at 500 eV (PAW, Γ point, dipole correction) then relaxed it for up to 12 steps, towards 0.12 eV/Å. Atoms tagged 0 stayed where the potentials put them, and those tagged 2 moved as one body. The undoped stacks' and crystalline oxides' values were calculated beforehand in the DFT code, with the same PAW files. A threshold shift is the vacuum step of a blank, which is the same stack with a layer of HfO₂, less this stack's.", "check_against_measurements": "This method missed its check: for six elements, differences between mean shifts were 0.32 V off, where 0.25 was allowed and predicting no change gives 0.44. That supports a large change's direction, and not its size. The other quantities are unchecked. No measured shift was compared for Nb. No measured shift was compared for Rb.", "limits": "There is no silicon channel, gate metal or fixed charge, and the layer was put at the interface by hand. The potentials have no explicit long-range electrostatics. PET-MAD's energies favour large dipoles more than r²SCAN's do, so it probably exaggerates differences between layers. The slab's free faces can set its gap. The melt's height is fixed by an assumed volume for each oxide, which the added thickness mostly repeats.", "note": "This is one small glass. Its step scatters from glass to glass by 0.6 to 1.2 V, depending on the layer, so only the mean of many is a prediction. A state's shares are as the DFT code divides it among the atoms, and another division would give other shares.", "zero_of_the_shifts": "The blank only adds HfO₂ to HfO₂, which should shift nothing, yet its vacuum step lies 0.26 ± 0.05 V from that of the stack with no layer, for an unknown cause. So the zero of these shifts is unsure by about that much, and those from the blank were mostly more negative than the measured ones.", "threshold_shift_of_all_cells_V": {"mean": -1.664, "standard_error": 0.115, "cells": 126, "mean_from_the_stack_with_no_layer": -1.396}, "r2SCAN": {"vacuum_step_hafnia_less_silica_eV": -0.599, "slab_gap_eV": 2.959, "highest_filled_state_shares": {"Si": 0.03, "O": 0.94, "Hf": 0.0, "Rb": 0.03, "Nb": 0.0}, "lowest_empty_state_shares": {"Si": 0.01, "O": 0.33, "Hf": 0.02, "Rb": 0.01, "Nb": 0.64}, "threshold_shift_V": -1.803, "largest_force_left_eV_per_angstrom": 0.884, "dopants": {"Nb": {"effective_coordination_number": 4.02, "oxygen_bond_angstrom": 1.879, "share_of_its_oxygens_on_Si": 0.12, "share_of_its_oxygens_on_Hf": 0.62}, "Rb": {"effective_coordination_number": 5.14, "oxygen_bond_angstrom": 2.882, "share_of_its_oxygens_on_Si": 0.56, "share_of_its_oxygens_on_Hf": 0.37}}, "Si_O_Si_bridges": 46, "oxygens_on_one_Si": 4, "O_O_bonds": 0}, "structure_from_the_learned_potentials": {"cell_angstrom": [10.5, 10.5, 30.0], "elements": "Si O O O O O Si Si Si O O Si O O O O Si O Si O O Si Si O O O Si O O Si O O Si Si O Si O Si O O Si Si Si O O O O O Si O O O O O O O O O Si O O O Si O Si O Si O O O Si O Hf Hf Hf O O O O O O O O O O O O Hf Hf Hf O O Hf Hf Hf O Hf Hf O Hf Hf O O O O O Hf O O O Hf Hf O Hf O O O Hf O Hf O O O O O O O O Hf O O O O O O Hf Hf Hf O Hf O O O O Rb O O Nb Rb Rb O O O Rb Nb Rb O Rb O O", "tags": "1110001011101001010110000001010001111000110010010101001010110110100101012222112221122111111211222121212111221111211122122111122222122121222111221111111111111111", "positions_angstrom": [[9.554, 4.602, 11.468], [9.17, 5.077, 9.987], [4.278, 10.31, 10.074], [1.648, 9.165, 5.842], [3.771, 7.743, 5.464], [7.476, 1.032, 6.105], [0.396, 2.461, 12.796], [8.667, 5.42, 8.518], [6.777, 5.223, 11.742], [0.568, 0.825, 12.859], [6.709, 4.052, 10.59], [5.131, 8.196, 6.251], [8.684, 10.156, 14.312], [7.151, 5.95, 8.398], [3.136, 3.356, 7.407], [6.379, 6.687, 11.186], [9.757, 3.975, 6.495], [8.313, 5.227, 12.341], [4.71, 3.02, 7.379], [0.25, 3.074, 14.237], [1.995, 4.279, 9.632], [0.182, 9.459, 6.458], [2.316, 7.725, 6.16], [6.136, 0.165, 8.127], [9.752, 8.157, 6.12], [8.655, 4.036, 7.684], [6.038, 0.501, 6.567], [2.19, 9.517, 11.621], [9.465, 2.635, 5.69], [1.924, 4.313, 11.267], [4.958, 1.707, 6.441], [1.26, 6.576, 5.741], [10.224, 6.617, 6.305], [3.645, 9.116, 10.992], [4.06, 3.137, 14.148], [5.735, 2.762, 10.394], [9.286, 7.535, 14.414], [5.891, 5.716, 7.409], [1.317, 1.88, 8.709], [0.708, 3.971, 7.213], [5.876, 10.474, 9.693], [4.352, 3.895, 12.823], [0.189, 0.71, 8.867], [9.818, 6.382, 7.877], [5.775, 4.77, 12.918], [0.458, 9.828, 8.034], [9.933, 0.17, 5.742], [6.456, 1.292, 10.489], [9.016, 1.282, 6.458], [4.671, 2.808, 11.592], [6.062, 6.858, 6.235], [0.083, 0.243, 10.391], [9.345, 1.273, 8.079], [4.539, 5.926, 8.301], [3.501, 7.748, 10.103], [2.402, 7.455, 7.77], [7.476, 8.563, 12.683], [9.585, 5.311, 5.567], [0.636, 10.118, 11.783], [3.217, 4.899, 12.061], [4.741, 8.423, 7.822], [4.83, 8.739, 12.082], [8.931, 8.801, 13.517], [5.104, 2.772, 8.923], [6.36, 8.261, 11.593], [5.697, 9.625, 5.744], [1.774, 3.389, 8.278], [0.577, 5.196, 11.697], [5.662, 4.224, 6.809], [10.18, 8.951, 12.352], [3.788, 7.325, 8.577], [6.637, 9.158, 10.253], [4.38, 4.536, 24.096], [7.88, 9.789, 24.115], [6.129, 1.872, 23.0], [7.88, 0.757, 22.722], [0.802, 7.429, 18.938], [7.956, 7.451, 18.903], [6.131, 8.495, 24.484], [4.381, 3.284, 22.512], [7.883, 8.538, 22.529], [6.134, 7.407, 20.816], [7.977, 2.205, 18.872], [6.127, 5.684, 24.529], [6.126, 0.438, 24.536], [4.132, 6.286, 14.694], [4.392, 1.999, 18.982], [2.588, 6.122, 19.121], [4.359, 8.722, 20.403], [6.144, 6.112, 19.079], [6.216, 2.155, 20.813], [4.38, 0.756, 22.714], [9.642, 6.136, 19.323], [0.881, 3.574, 20.394], [4.379, 9.791, 24.111], [0.879, 0.758, 22.715], [0.879, 4.538, 24.102], [7.89, 3.592, 20.389], [4.382, 8.536, 22.528], [6.31, 1.012, 19.092], [7.878, 4.536, 24.1], [9.634, 2.16, 20.888], [2.629, 0.441, 24.532], [2.73, 6.338, 17.06], [8.004, 10.216, 18.81], [2.561, 2.148, 20.823], [2.631, 7.126, 23.009], [9.626, 3.244, 24.475], [0.786, 10.211, 18.819], [9.637, 3.013, 11.808], [4.387, 3.535, 20.353], [0.881, 8.795, 20.394], [9.632, 8.497, 24.485], [7.861, 8.794, 20.384], [7.966, 4.973, 18.807], [5.948, 0.787, 16.948], [7.88, 6.012, 22.716], [9.629, 1.875, 23.004], [4.374, 4.902, 18.828], [9.631, 7.128, 23.01], [2.631, 5.685, 24.529], [9.612, 7.411, 20.899], [9.627, 9.921, 20.741], [6.055, 9.936, 20.382], [2.648, 9.937, 20.557], [2.631, 3.245, 24.467], [0.875, 3.284, 22.518], [9.631, 0.44, 24.536], [2.63, 1.874, 22.998], [7.879, 3.285, 22.515], [4.391, 7.422, 18.885], [9.629, 5.685, 24.53], [0.881, 6.009, 22.716], [5.989, 6.368, 16.972], [0.88, 8.535, 22.528], [9.645, 0.874, 19.347], [0.88, 9.791, 24.111], [6.13, 7.127, 23.008], [6.128, 3.243, 24.469], [2.49, 0.945, 19.16], [2.631, 7.398, 20.827], [6.146, 4.662, 20.576], [4.381, 6.01, 22.711], [2.63, 8.497, 24.482], [7.698, 8.709, 16.438], [1.692, 2.834, 11.853], [0.809, 4.949, 18.821], [4.318, 6.941, 16.288], [8.274, 5.072, 15.14], [2.291, 3.732, 16.016], [2.622, 4.649, 20.596], [4.316, 8.904, 15.842], [4.149, 9.961, 18.569], [0.179, 0.704, 15.686], [4.288, 10.497, 16.825], [6.551, 1.163, 13.513], [2.749, 0.992, 16.912], [1.505, 7.022, 13.632], [9.636, 4.694, 20.742], [0.813, 2.193, 18.872]]}, "structure_after_r2SCAN": {"cell_angstrom": [10.5, 10.5, 30.0], "elements": "Si O O O O O Si Si Si O O Si O O O O Si O Si O O Si Si O O O Si O O Si O O Si Si O Si O Si O O Si Si Si O O O O O Si O O O O O O O O O Si O O O Si O Si O Si O O O Si O Hf Hf Hf O O O O O O O O O O O O Hf Hf Hf O O Hf Hf Hf O Hf Hf O Hf Hf O O O O O Hf O O O Hf Hf O Hf O O O Hf O Hf O O O O O O O O Hf O O O O O O Hf Hf Hf O Hf O O O O Rb O O Nb Rb Rb O O O Rb Nb Rb O Rb O O", "tags": "1110001011101001010110000001010001111000110010010101001010110110100101012222112221122111111211222121212111221111211122122111122222122121222111221111111111111111", "positions_angstrom": [[9.427, 4.537, 11.509], [9.095, 5.058, 10.018], [4.257, 10.261, 10.017], [1.648, 9.165, 5.842], [3.771, 7.743, 5.464], [7.476, 1.032, 6.105], [0.276, 2.364, 12.808], [8.667, 5.42, 8.518], [6.658, 5.168, 11.808], [0.637, 0.749, 12.824], [6.619, 3.983, 10.676], [5.131, 8.196, 6.251], [8.688, 10.48, 13.793], [7.151, 5.95, 8.398], [3.136, 3.356, 7.407], [6.276, 6.631, 11.243], [9.757, 3.975, 6.495], [8.194, 5.145, 12.41], [4.71, 3.02, 7.379], [0.115, 2.966, 14.241], [1.947, 4.271, 9.656], [0.182, 9.459, 6.458], [2.316, 7.725, 6.16], [6.136, 0.165, 8.127], [9.752, 8.157, 6.12], [8.655, 4.036, 7.684], [6.038, 0.501, 6.567], [2.163, 9.474, 11.548], [9.465, 2.635, 5.69], [1.786, 4.26, 11.29], [4.958, 1.707, 6.441], [1.26, 6.576, 5.741], [10.224, 6.617, 6.305], [3.645, 9.089, 10.975], [3.873, 3.096, 14.208], [5.656, 2.699, 10.413], [9.348, 7.964, 14.574], [5.891, 5.716, 7.409], [1.317, 1.88, 8.709], [0.708, 3.971, 7.213], [5.863, 10.417, 9.683], [4.215, 3.805, 12.818], [0.189, 0.71, 8.867], [9.818, 6.382, 7.877], [5.603, 4.703, 12.953], [0.458, 9.828, 8.034], [9.933, 0.17, 5.742], [6.393, 1.239, 10.502], [9.016, 1.282, 6.458], [4.573, 2.722, 11.622], [6.062, 6.858, 6.235], [0.038, 0.261, 10.376], [9.345, 1.273, 8.079], [4.539, 5.926, 8.301], [3.507, 7.71, 10.11], [2.402, 7.455, 7.77], [7.486, 8.405, 12.707], [9.585, 5.311, 5.567], [0.613, 10.083, 11.723], [3.072, 4.808, 12.147], [4.741, 8.423, 7.822], [4.837, 8.768, 12.046], [8.921, 8.961, 13.417], [5.104, 2.772, 8.923], [6.343, 8.228, 11.611], [5.697, 9.625, 5.744], [1.774, 3.389, 8.278], [0.453, 5.132, 11.757], [5.662, 4.224, 6.809], [10.132, 8.908, 12.205], [3.788, 7.325, 8.577], [6.643, 9.105, 10.248], [4.022, 6.244, 23.53], [7.522, 11.496, 23.548], [5.771, 3.58, 22.433], [7.522, 2.464, 22.156], [0.415, 9.142, 18.342], [7.595, 9.113, 18.405], [5.773, 10.202, 23.918], [4.023, 4.991, 21.945], [7.525, 10.246, 21.963], [5.763, 9.083, 20.257], [7.597, 3.864, 18.3], [5.769, 7.391, 23.963], [5.768, 2.145, 23.969], [3.972, 7.708, 14.343], [4.001, 3.755, 18.4], [2.227, 7.811, 18.588], [4.053, 10.442, 19.796], [5.795, 7.77, 18.597], [5.839, 3.82, 20.233], [4.022, 2.464, 22.148], [9.285, 7.803, 18.774], [0.533, 5.25, 19.837], [4.021, 11.498, 23.545], [0.521, 2.465, 22.149], [0.521, 6.245, 23.536], [7.527, 5.231, 19.812], [4.024, 10.244, 21.962], [5.874, 2.617, 18.521], [7.52, 6.244, 23.534], [9.277, 3.847, 20.311], [2.272, 2.148, 23.966], [2.325, 8.095, 16.497], [7.619, 11.873, 18.274], [2.203, 3.834, 20.262], [2.273, 8.834, 22.442], [9.268, 4.952, 23.909], [0.412, 11.889, 18.28], [9.527, 2.936, 11.795], [4.008, 5.211, 19.803], [0.53, 10.474, 19.821], [9.275, 10.204, 23.919], [7.516, 10.491, 19.852], [7.6, 6.63, 18.249], [5.702, 2.599, 16.327], [7.522, 7.719, 22.15], [9.271, 3.582, 22.437], [3.998, 6.615, 18.298], [9.273, 8.835, 22.444], [2.273, 7.393, 23.963], [9.287, 9.106, 20.334], [9.269, 11.622, 20.182], [5.73, 11.619, 19.937], [2.353, 11.607, 19.88], [2.273, 4.952, 23.901], [0.517, 4.992, 21.952], [9.273, 2.147, 23.97], [2.272, 3.581, 22.432], [7.521, 4.992, 21.948], [4.019, 9.135, 18.304], [9.271, 7.392, 23.964], [0.523, 7.717, 22.149], [5.679, 8.0, 16.511], [0.522, 10.243, 21.962], [9.267, 2.559, 18.776], [0.522, 11.499, 23.544], [5.772, 8.835, 22.442], [5.77, 4.95, 23.902], [2.147, 2.626, 18.56], [2.25, 9.104, 20.25], [5.79, 6.32, 20.035], [4.023, 7.717, 22.145], [2.272, 10.205, 23.916], [7.262, 10.299, 16.079], [1.568, 2.772, 11.838], [0.468, 6.636, 18.284], [4.02, 8.594, 15.848], [7.478, 6.081, 15.352], [1.613, 4.787, 15.552], [2.258, 6.349, 20.066], [4.155, 10.527, 15.337], [4.19, 11.762, 17.896], [0.485, 0.283, 15.676], [4.064, 12.318, 16.028], [6.9, 1.681, 13.277], [2.375, 2.474, 16.478], [1.435, 7.286, 13.54], [9.267, 6.374, 20.177], [0.479, 3.88, 18.304]]}, "run_times": ["melt and quench of 2 cells with the learned potential PET-MAD, 64 runs (160 atoms): 2,134 to 6,205 s each on 4 vCPUs (AMD EPYC, Intel Xeon).", "r²SCAN relaxation, 126 runs (160 atoms): 122 to 906 s each on 16 vCPUs (AMD EPYC, Intel Xeon).", "HSE06 single point, 4 runs (160 atoms): 405 to 897 s each on 16 vCPUs (AMD EPYC, Intel Xeon)."]}